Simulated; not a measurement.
{"material": "amorphous Be₀.₉Ti₀.₁O₁.₁ on Si", "family": "amorphous insulators on silicon, germanium and other cubic channels", "design": {"channel": "Si", "host": "Be", "guest": "Ti", "share": 0.1, "nitrogen": 0}, "what": "one cell of amorphous Be₀.₉Ti₀.₁O₁.₁", "formula": "Be61Ti7O75", "method": "Quenched from the melt with the learned potential PET-MAD, which also gave the vibrations, and relaxed with its cell in r²SCAN (our DFT code). The gap with vibrations is from one snapshot, so its difference from the gap at rest is noisy. A gap is at Γ. It passes over one filled level for every 20 anions, and up to as many empty ones that are spread over fewer than ten atoms. The optical permittivity is from r²SCAN in VASP.", "check_against_measurements": {"summary": "This method failed its check, against internal photoemission from one group on 12 channels and photoemission from seven groups on silicon. Between channels, a change in the insulator's conduction edge over the channel's valence edge was 0.68 eV off (root mean square), where 0.5 was allowed and predicting no change gives 0.70. A change of insulator was 0.69 eV off for electrons, against 0.64, and 0.87 for holes, against 0.92. Without silica, both were about twice as far off as predicting no change. Against internal photoemission, the conduction edges of insulators other than silica lay 0.5 eV too low on silicon, on average, and 0.5 eV too high on germanium. Barriers for holes were 0.7 eV too high on average, and Al₂O₃'s and HfO₂'s on silicon 0.9 to 2.3 eV too high. Nine of the alloy channels weren't compared, SiGe among them. The channel's gap, which the barrier for electrons subtracts, is unchecked, as are the density, the permittivity and the bonds.", "properties": {}}, "caveats": ["By our own rule, a cell is partly crystallised if its cations' strongest Bragg peak is over half a perfect crystal's. Glassy ones have 0.15 to 0.4 of it, and some lie between.", "The hybrid's gaps of these glasses can miss those of real films by about 2 eV either way. Silica's is 9.9 eV against a measured 8.9 (Afanas'ev and Stesmans, 2000)."], "quench_ps": 15.0, "partly_crystallised": false, "density_g_cm3": 2.585, "optical_permittivity_zz": 2.981, "gap_ev": {"r2scan": 3.799, "hse06": 5.151, "dielectric_dependent_pbe0": 6.838, "dielectric_dependent_pbe0_with_vibrations": 6.676}, "cations": {"Be": {"anions_around": 3.623, "median_bond_angstrom": 1.614}, "Ti": {"anions_around": 5.0, "median_bond_angstrom": 1.852}}, "largest_force_left_ev_angstrom": 0.024, "structure_from_learned_potential": {"lattice_angstrom": [[11.032, 0.0, 0.0], [0.0, 11.032, 0.0], [0.0, 0.0, 11.032]], "sites_fractional": [["Be", 0.9666, 0.3968, 0.9393], ["Be", 0.0713, 0.5721, 0.5649], ["Be", 0.263, 0.566, 0.8868], ["Be", 0.4462, 0.8717, 0.2443], ["O", 0.9612, 0.5385, 0.9077], ["Be", 0.3196, 0.219, 0.1301], ["Be", 0.1875, 0.5734, 0.4015], ["O", 0.3091, 0.7129, 0.662], ["O", 0.2651, 0.3052, 0.3913], ["Be", 0.8671, 0.2571, 0.0413], ["O", 0.4399, 0.558, 0.5877], ["Be", 0.1778, 0.7217, 0.7202], ["Be", 0.1982, 0.3726, 0.5126], ["Ti", 0.6568, 0.7181, 0.896], ["O", 0.7893, 0.5056, 0.071], ["Be", 0.2287, 0.9914, 0.1868], ["Be", 0.5106, 0.0422, 0.4816], ["O", 0.5309, 0.7055, 0.0038], ["O", 0.3046, 0.9031, 0.2713], ["Be", 0.2587, 0.0592, 0.5338], ["O", 0.9589, 0.6004, 0.1792], ["O", 0.8331, 0.2996, 0.6501], ["Be", 0.9639, 0.7866, 0.6425], ["O", 0.4198, 0.1612, 0.7825], ["Be", 0.1072, 0.2063, 0.5449], ["O", 0.3911, 0.9227, 0.8316], ["O", 0.3015, 0.6704, 0.3957], ["Be", 0.1992, 0.287, 0.9174], ["Be", 0.7393, 0.3748, 0.5811], ["O", 0.0441, 0.7538, 0.9881], ["O", 0.7052, 0.3557, 0.4479], ["O", 0.5135, 0.7493, 0.2778], ["Be", 0.141, 0.8091, 0.0844], ["Be", 0.2248, 0.7895, 0.3264], ["O", 0.0235, 0.2026, 0.66], ["O", 0.6201, 0.0822, 0.1751], ["O", 0.0744, 0.7075, 0.6163], ["O", 0.8045, 0.7275, 0.9748], ["O", 0.5731, 0.2937, 0.2682], ["Be", 0.0094, 0.02, 0.0532], ["O", 0.4997, 0.9676, 0.3427], ["O", 0.3509, 0.3636, 0.1775], ["O", 0.9685, 0.3644, 0.0802], ["Be", 0.6234, 0.0281, 0.3043], ["O", 0.8568, 0.0807, 0.5217], ["O", 0.2779, 0.7713, 0.0182], ["Be", 0.0472, 0.7653, 0.4714], ["Be", 0.9104, 0.808, 0.0347], ["O", 0.7387, 0.9347, 0.3348], ["O", 0.968, 0.0153, 0.3023], ["Be", 0.0601, 0.2626, 0.124], ["Be", 0.418, 0.6344, 0.3053], ["O", 0.8094, 0.1951, 0.3038], ["Be", 0.5074, 0.0662, 0.098], ["Be", 0.9437, 0.1474, 0.2521], ["Be", 0.9741, 0.3534, 0.6085], ["O", 0.657, 0.4685, 0.637], ["O", 0.1899, 0.2736, 0.0616], ["O", 0.1518, 0.4783, 0.2923], ["Be", 0.1847, 0.1891, 0.3334], ["Be", 0.2636, 0.3945, 0.2829], ["Be", 0.4954, 0.4048, 0.2256], ["O", 0.3783, 0.6116, 0.17], ["Be", 0.4917, 0.5993, 0.096], ["Be", 0.0324, 0.3706, 0.3403], ["Be", 0.274, 0.4037, 0.0565], ["O", 0.4821, 0.3104, 0.4991], ["Be", 0.5904, 0.2622, 0.406], ["O", 0.2141, 0.5378, 0.0201], ["O", 0.1924, 0.1738, 0.8328], ["O", 0.49, 0.5089, 0.3447], ["Be", 0.7702, 0.1194, 0.4199], ["O", 0.9568, 0.1458, 0.094], ["O", 0.1546, 0.8485, 0.7945], ["Be", 0.2611, 0.9233, 0.7631], ["Ti", 0.6565, 0.782, 0.3569], ["O", 0.5494, 0.4711, 0.0989], ["Be", 0.4367, 0.4306, 0.8653], ["Be", 0.8343, 0.5844, 0.9559], ["O", 0.7276, 0.2716, 0.0828], ["Be", 0.0866, 0.2382, 0.7774], ["O", 0.6175, 0.7652, 0.5178], ["Be", 0.3557, 0.2447, 0.4893], ["O", 0.1426, 0.0963, 0.4536], ["O", 0.0544, 0.3322, 0.4856], ["O", 0.6264, 0.1212, 0.4312], ["O", 0.8462, 0.3163, 0.903], ["Be", 0.0365, 0.8416, 0.8684], ["O", 0.4599, 0.9296, 0.1004], ["O", 0.2487, 0.2522, 0.5995], ["O", 0.1497, 0.6054, 0.816], ["O", 0.2083, 0.5144, 0.5323], ["Be", 0.0484, 0.4991, 0.7865], ["Ti", 0.5377, 0.4662, 0.5007], ["Be", 0.4256, 0.0302, 0.7283], ["O", 0.3388, 0.3473, 0.9225], ["O", 0.1289, 0.9554, 0.0996], ["O", 0.7548, 0.9167, 0.6509], ["O", 0.0808, 0.3601, 0.8508], ["Be", 0.8676, 0.9244, 0.2668], ["Be", 0.0702, 0.6136, 0.2594], ["O", 0.2795, 0.0253, 0.6661], ["O", 0.8874, 0.826, 0.1734], ["Be", 0.8021, 0.3333, 0.3452], ["Be", 0.0751, 0.6186, 0.9464], ["Be", 0.2583, 0.6463, 0.1144], ["Be", 0.0673, 0.9823, 0.3948], ["O", 0.8347, 0.1094, 0.7713], ["O", 0.5524, 0.7157, 0.752], ["O", 0.0018, 0.4822, 0.6544], ["Be", 0.8238, 0.2498, 0.7882], ["Be", 0.3653, 0.031, 0.3308], ["Ti", 0.6744, 0.4091, 0.0083], ["Ti", 0.6037, 0.8486, 0.6551], ["O", 0.6683, 0.8882, 0.8572], ["O", 0.065, 0.2407, 0.2697], ["Ti", 0.8195, 0.9483, 0.8172], ["O", 0.7602, 0.6758, 0.3103], ["Be", 0.6659, 0.213, 0.1963], ["O", 0.1308, 0.86, 0.4096], ["Be", 0.6441, 0.4756, 0.7736], ["Be", 0.866, 0.6937, 0.2197], ["O", 0.9254, 0.8371, 0.5182], ["Be", 0.4207, 0.6393, 0.7162], ["Be", 0.406, 0.2121, 0.9116], ["Ti", 0.4141, 0.8372, 0.9727], ["O", 0.4216, 0.1617, 0.0415], ["O", 0.9021, 0.4139, 0.3032], ["Be", 0.8865, 0.1549, 0.636], ["O", 0.9273, 0.8279, 0.7694], ["Be", 0.3152, 0.6279, 0.545], ["O", 0.5121, 0.9819, 0.6178], ["Be", 0.9052, 0.4699, 0.1677], ["O", 0.9326, 0.9441, 0.9567], ["Be", 0.8419, 0.9428, 0.5418], ["O", 0.7153, 0.5588, 0.8627], ["O", 0.5714, 0.3892, 0.8584], ["O", 0.3907, 0.5574, 0.8339], ["O", 0.3741, 0.0982, 0.461], ["O", 0.0549, 0.6349, 0.4095], ["O", 0.1635, 0.718, 0.2031], ["O", 0.2785, 0.1185, 0.2373], ["Be", 0.2855, 0.1681, 0.7253]]}, "structure_after_r2scan": {"lattice_angstrom": [[11.133, 0.104, -0.139], [0.104, 11.016, 0.083], [-0.139, 0.083, 10.923]], "sites_fractional": [["Be", 0.965, 0.3961, 0.9352], ["Be", 0.0713, 0.5797, 0.5596], ["Be", 0.2598, 0.5676, 0.8882], ["Be", 0.4464, 0.8714, 0.2471], ["O", 0.9605, 0.5392, 0.9053], ["Be", 0.3171, 0.2193, 0.1316], ["Be", 0.1881, 0.5727, 0.4016], ["O", 0.3106, 0.7127, 0.6592], ["O", 0.2622, 0.3039, 0.3931], ["Be", 0.8652, 0.2602, 0.0399], ["O", 0.4391, 0.5512, 0.5943], ["Be", 0.1822, 0.72, 0.7162], ["Be", 0.1977, 0.3708, 0.5168], ["Ti", 0.6557, 0.7182, 0.8962], ["O", 0.7883, 0.5071, 0.0714], ["Be", 0.2262, 0.9915, 0.1854], ["Be", 0.512, 0.0417, 0.4815], ["O", 0.5344, 0.7084, 0.0086], ["O", 0.3054, 0.9014, 0.2711], ["Be", 0.2611, 0.0537, 0.5322], ["O", 0.9589, 0.6002, 0.1765], ["O", 0.8478, 0.3032, 0.6457], ["Be", 0.969, 0.796, 0.6384], ["O", 0.423, 0.1593, 0.7842], ["Be", 0.1078, 0.2011, 0.5503], ["O", 0.3972, 0.9187, 0.8332], ["O", 0.3022, 0.6669, 0.3968], ["Be", 0.1981, 0.2904, 0.9171], ["Be", 0.7431, 0.3728, 0.5796], ["O", 0.0429, 0.7564, 0.9849], ["O", 0.7046, 0.3515, 0.4471], ["O", 0.5126, 0.7474, 0.2829], ["Be", 0.1379, 0.8116, 0.0839], ["Be", 0.2253, 0.7894, 0.326], ["O", 0.032, 0.1763, 0.6643], ["O", 0.6223, 0.0806, 0.1739], ["O", 0.0773, 0.7136, 0.6134], ["O", 0.8064, 0.7271, 0.9709], ["O", 0.5731, 0.2918, 0.2651], ["Be", 0.9998, 0.0204, 0.057], ["O", 0.5002, 0.9689, 0.3423], ["O", 0.3493, 0.365, 0.1801], ["O", 0.9675, 0.3667, 0.0789], ["Be", 0.6244, 0.0253, 0.3052], ["O", 0.8564, 0.0831, 0.5203], ["O", 0.2748, 0.7746, 0.0195], ["Be", 0.0493, 0.7691, 0.4676], ["Be", 0.9066, 0.811, 0.0339], ["O", 0.7381, 0.9284, 0.3386], ["O", 0.9638, 0.0153, 0.3023], ["Be", 0.0592, 0.2642, 0.1242], ["Be", 0.4182, 0.6335, 0.3073], ["O", 0.8068, 0.1976, 0.301], ["Be", 0.5067, 0.0661, 0.0995], ["Be", 0.9408, 0.1484, 0.2515], ["Be", 0.9698, 0.3707, 0.6002], ["O", 0.6593, 0.4618, 0.638], ["O", 0.1877, 0.2779, 0.0628], ["O", 0.1516, 0.4799, 0.2921], ["Be", 0.1832, 0.1882, 0.335], ["Be", 0.2628, 0.395, 0.2846], ["Be", 0.4936, 0.4036, 0.2245], ["O", 0.3792, 0.6141, 0.1692], ["Be", 0.4927, 0.6022, 0.0985], ["Be", 0.0292, 0.3683, 0.3422], ["Be", 0.2702, 0.4065, 0.0585], ["O", 0.4824, 0.3049, 0.4991], ["Be", 0.5891, 0.2603, 0.4042], ["O", 0.2088, 0.5415, 0.0219], ["O", 0.2009, 0.1741, 0.8384], ["O", 0.4901, 0.506, 0.3468], ["Be", 0.7684, 0.1284, 0.4215], ["O", 0.9553, 0.1494, 0.0942], ["O", 0.1656, 0.8442, 0.7934], ["Be", 0.27, 0.9169, 0.76], ["Ti", 0.6588, 0.776, 0.3591], ["O", 0.5483, 0.4729, 0.1009], ["Be", 0.4337, 0.4353, 0.87], ["Be", 0.8345, 0.5841, 0.9548], ["O", 0.7268, 0.273, 0.0807], ["Be", 0.0894, 0.2289, 0.7778], ["O", 0.6228, 0.7588, 0.5208], ["Be", 0.3556, 0.2423, 0.4914], ["O", 0.1436, 0.0954, 0.4536], ["O", 0.0543, 0.3315, 0.4915], ["O", 0.6271, 0.1195, 0.4306], ["O", 0.8455, 0.3183, 0.8997], ["Be", 0.0498, 0.8295, 0.8588], ["O", 0.4591, 0.9304, 0.1034], ["O", 0.2503, 0.2512, 0.6032], ["O", 0.1466, 0.6046, 0.8134], ["O", 0.2077, 0.5134, 0.5352], ["Be", 0.0445, 0.5031, 0.7826], ["Ti", 0.5348, 0.4608, 0.5051], ["Be", 0.4302, 0.0287, 0.7301], ["O", 0.3353, 0.3517, 0.9225], ["O", 0.1233, 0.9568, 0.0994], ["O", 0.7578, 0.9146, 0.6453], ["O", 0.0765, 0.3569, 0.8445], ["Be", 0.8658, 0.9216, 0.2706], ["Be", 0.0708, 0.6138, 0.2565], ["O", 0.284, 0.0229, 0.6667], ["O", 0.8861, 0.8243, 0.1759], ["Be", 0.7988, 0.3356, 0.3424], ["Be", 0.0743, 0.6161, 0.9497], ["Be", 0.2577, 0.6496, 0.1147], ["Be", 0.0662, 0.983, 0.3957], ["O", 0.8329, 0.1115, 0.7684], ["O", 0.5516, 0.7127, 0.752], ["O", 0.9965, 0.4951, 0.6475], ["Be", 0.8289, 0.2514, 0.7843], ["Be", 0.3645, 0.0299, 0.3306], ["Ti", 0.6719, 0.414, 0.0085], ["Ti", 0.6093, 0.8473, 0.6567], ["O", 0.6691, 0.8845, 0.8465], ["O", 0.0624, 0.2414, 0.2717], ["Ti", 0.821, 0.9505, 0.8165], ["O", 0.7613, 0.6696, 0.3092], ["Be", 0.6673, 0.2116, 0.1949], ["O", 0.134, 0.8614, 0.4082], ["Be", 0.6416, 0.4767, 0.7736], ["Be", 0.8656, 0.6916, 0.2203], ["O", 0.9282, 0.843, 0.5108], ["Be", 0.4214, 0.6406, 0.7203], ["Be", 0.4006, 0.2119, 0.9118], ["Ti", 0.4125, 0.8352, 0.9784], ["O", 0.4175, 0.1623, 0.0443], ["O", 0.8998, 0.4141, 0.3044], ["Be", 0.8954, 0.1511, 0.6353], ["O", 0.9391, 0.8392, 0.7668], ["Be", 0.3164, 0.6237, 0.5461], ["O", 0.5153, 0.9814, 0.6189], ["Be", 0.9046, 0.4709, 0.1664], ["O", 0.911, 0.9499, 0.9672], ["Be", 0.8381, 0.9445, 0.5334], ["O", 0.7137, 0.5581, 0.863], ["O", 0.5669, 0.3947, 0.859], ["O", 0.3879, 0.565, 0.8425], ["O", 0.3738, 0.0961, 0.4614], ["O", 0.0562, 0.6376, 0.4079], ["O", 0.1626, 0.7185, 0.2025], ["O", 0.2748, 0.118, 0.2373], ["Be", 0.2883, 0.1664, 0.7274]]}, "run_times": ["r²SCAN and HSE06 on the channel's crystal in our DFT code (8 atoms): 26 s on 16 vCPUs (Intel Xeon).", "melt, quench and vibrations of the glass with PET-MAD, 6 runs (143 atoms): 4,485 to 5,767 s each on 4 vCPUs (AMD EPYC).", "r²SCAN relaxation of the glass in our DFT code, 6 runs (143 atoms): 129 to 551 s each on 16 vCPUs (AMD EPYC, Intel Xeon).", "levels of the glass in our DFT code, once with HSE06 and twice with dielectric-dependent PBE0, 6 runs (143 atoms): 207 to 788 s each on 16 vCPUs (AMD EPYC, Intel Xeon).", "melt and quench of the insulator on the channel with PET-MAD, 10 runs (261 atoms): 713 to 2,781 s each on 16 vCPUs (AMD EPYC, Intel Xeon).", "r²SCAN relaxation of the stack in our DFT code, 10 runs (261 atoms): 76 to 174 s each on 16 vCPUs (AMD EPYC, Intel Xeon)."]}